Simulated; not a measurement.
{"formula": "SrZrO3", "space_group": "Cmcm", "property": "orbital make-up of the electronic states", "method": {"name": "r²SCAN, with Löwdin's projections of the states", "program": "our DFT code", "known_error": "In our tests on 61 crystals, our DFT code and VASP agreed within 0.05 eV on a centre and 1 point on a share nine times in ten, but another choice of orbitals often changes a share by 10 to 60% of itself, and typically moves a centre by 0.1 eV, or by 0.3 for an early metal's d and 0.7 for a metal's p."}, "notes": ["Our DFT code projects the states on free atoms' orbitals, made orthogonal by Löwdin's method, and our own script averages over energy, so counts and shares are approximate.", "A shell's centre is the mean energy of the middle 80% of its filled states, over all its element's atoms, and its marks are the means around their 10% and 90% points. Its count includes its share of the bonds, so a formally empty shell has one too.", "What a shell has below the lowest energy that is counted, as in the 2s bands of N, O and F, is left out, so its count can be short.", "Energies are from the valence-band top, and states are counted down to −12 eV. A shell may have gaps between its marks, so its centre is a mean and needn't be a level. Weight in a distant band can pull a mark far out, and the centre too.", "The shares of the highest filled and the lowest empty state are means over any states that are degenerate with them. Those within 0.3 eV can differ, since a flatter band nearby can outweigh that state.", "The rest of the states lies in shells that aren't named, such as most elements' outer s, or in no orbital, as between the atoms. Most metals' empty p shells aren't projected on, so their neighbours' counts and shares take in part of that weight.", "The empty d shell of Sr is projected on for the shares, and not for the counts.", "The d shell of Sr is wide enough to take in part of the neighbours' states, so its weight in the filled states can be too high.", "The remaining notes are on the crystal's structure and ground state.", "A real form can lie above another if it is made at high pressure or temperature. DFT can also misrank two forms, as r²SCAN puts rutile above anatase, and hcp Co above bcc.", "The gap in r²SCAN is typically 20 to 30% too narrow, by our tests."], "structure": {"cell": {"a": 8.176, "b": 8.267, "c": 8.24}, "sites": [["Sr", "4c", 0, 0.0062, 0.25], ["Sr", "4c", 0, 0.5115, 0.25], ["Zr", "8d", 0.25, 0.25, 0], ["O", "8e", 0.2091, 0, 0], ["O", "8f", 0, 0.2879, 0.0446], ["O", "8g", 0.2033, 0.7453, 0.25]], "relaxed_in": "r²SCAN", "starting_structure": "a calculated one from the Materials Project"}, "values": {"filled_shells": {"Zr 4d": {"electrons_per_atom": 1.8, "centre_eV": -2.67, "lower_mark_eV": -3.5, "upper_mark_eV": -1.4}, "O 2p": {"electrons_per_atom": 5.1, "centre_eV": -1.59, "lower_mark_eV": -3.2, "upper_mark_eV": -0.4}}, "shares_within_0.3_eV_of_the_valence_band_top_percent": {"O 2p": 95, "Sr 4d": 2, "the rest": 2}, "shares_within_0.3_eV_of_the_conduction_band_bottom_percent": {"Zr 4d": 87, "Sr 4d": 9, "O 2p": 3, "the rest": 1}, "shares_of_the_highest_filled_state_percent": {"O 2p": 97, "Sr 4d": 2, "the rest": 1}, "shares_of_the_lowest_empty_state_percent": {"Zr 4d": 87, "Sr 4d": 11, "O 2p": 2}}, "ground_state": {"method": "r²SCAN", "program": "our DFT code", "energy_above_hull_meV_per_atom": 7, "magnetic_order": "none"}, "notes_on_the_results": {"notes": ["The remaining notes are on the crystal's structure and ground state.", "The crystal lies 7 meV per atom above another structure of this formula, a measured one (COD 1528398) in space group Pnma."]}, "run_times": {"this_property": ["Our DFT code, r²SCAN single point with density of states, 2 runs (20 atoms, 75 k-points, 700-point k-mesh for the density of states): 24 s each on 16 vCPUs (AMD EPYC).", "Of these, the runs added for the analysis of the shells used 6.4 vCPU-minutes.", "Of these, the runs added for the analysis of the band edges used 6.4 vCPU-minutes."]}}